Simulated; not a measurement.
{"formula": "Sr2Pt4Ga3Bi", "space_group": "P-4m2", "property": "orbital make-up of the electronic states", "method": {"name": "r²SCAN, with Löwdin's projections of the states", "program": "our DFT code", "known_error": "In our tests on 61 crystals, our DFT code and VASP agreed within 0.05 eV on a centre and 1 point on a share nine times in ten, but another choice of orbitals often changes a share by 10 to 60% of itself, and typically moves a centre by 0.1 eV, or by 0.3 for an early metal's d and 0.7 for a metal's p."}, "notes": ["Our DFT code projects the states on free atoms' orbitals, made orthogonal by Löwdin's method, and our own script averages over energy, so counts and shares are approximate.", "A shell's centre is the mean energy of the middle 80% of its filled states, over all its element's atoms, and its marks are the means around their 10% and 90% points. Its count includes its share of the bonds, so a formally empty shell has one too.", "Energies are from the Fermi level, and states are counted down to −12 eV, or −17 for Ga 4s, Ga 4p, Bi 6s and Bi 6p. A shell may have gaps between its marks, so its centre is a mean and needn't be a level. Weight in a distant band can pull a mark far out, and the centre too.", "Densities of states are of both spins, and are converged to about 5%, except beside narrow peaks and in dips. Those at the Fermi level are averaged over about 0.1 eV, so beside a steep edge they take in its tail.", "The rest of the states lies in shells that aren't named, such as most elements' outer s, or in no orbital, as between the atoms. Most metals' empty p shells aren't projected on, so their neighbours' counts and shares take in part of that weight.", "The empty d shell of Sr is projected on for the shares, and not for the counts.", "The d shell of Sr is wide enough to take in part of the neighbours' states, so its weight at the Fermi level can be too high.", "These states are calculated without spin–orbit coupling, which would split Bi 6p and Pt 5d."], "values": {"filled_shells": {"Pt 5d": {"electrons_per_atom": 9.1, "centre_eV": -3.34, "lower_mark_eV": -4.9, "upper_mark_eV": -1.9}, "Ga 4s": {"electrons_per_atom": 1.4, "centre_eV": -6.63, "lower_mark_eV": -8.5, "upper_mark_eV": -1.4}, "Ga 4p": {"electrons_per_atom": 2.3, "centre_eV": -3.31, "lower_mark_eV": -6.2, "upper_mark_eV": -0.5}, "Bi 6s": {"electrons_per_atom": 1.7, "centre_eV": -11.48, "lower_mark_eV": -12.6, "upper_mark_eV": -3.9}, "Bi 6p": {"electrons_per_atom": 3.4, "centre_eV": -3.78, "lower_mark_eV": -7.0, "upper_mark_eV": -0.5}}, "states_at_the_fermi_level_per_eV_per_atom": 0.38, "mean_states_per_eV_per_atom_in_ranges_from_the_fermi_level": {"−1.5 to 0 eV": 0.41, "−0.3 to 0 eV": 0.43, "0 to 0.3 eV": 0.37, "0 to 1.5 eV": 0.41}, "shares_at_the_fermi_level_percent": {"Pt 5d": 28, "Ga 4p": 27, "Sr 4d": 15, "Bi 6p": 12, "Ga 4s": 6, "Bi 6s": 1, "the rest": 10}, "states_at_the_fermi_level_per_eV_per_atom_of_its_element": {"Sr 4d": 0.29, "Pt 5d": 0.27, "Ga 4s": 0.076, "Ga 4p": 0.35, "Bi 6s": 0.038, "Bi 6p": 0.46}}, "structure": {"cell": {"a": 4.518, "c": 10.359}, "sites": [["Sr", "2g", 0, 0.5, 0.2363], ["Pt", "1a", 0, 0, 0], ["Pt", "1b", 0.5, 0.5, 0], ["Pt", "2g", 0, 0.5, 0.6463], ["Ga", "1c", 0.5, 0.5, 0.5], ["Ga", "2g", 0, 0.5, 0.8862], ["Bi", "1d", 0, 0, 0.5]], "relaxed_in": "r²SCAN", "starting_structure": "a calculated one from the Alexandria database"}, "ground_state": {"method": "r²SCAN", "program": "our DFT code", "energy_above_hull_meV_per_atom": 85, "magnetic_order": "none"}, "notes_on_the_results": {"notes": ["Within 1.5 eV of the Fermi level the density of states, per eV and atom and averaged over about 0.1 eV, is highest (0.55) at −0.35 eV. Within 1.5 eV of the Fermi level it is lowest (0.27) at −1.40 eV."]}, "run_times": {"this_property": ["Our DFT code, r²SCAN single point with density of states, 2 runs (10 atoms, 256 k-points, 1,575-point k-mesh for the density of states): 41 to 43 s each on 16 vCPUs (AMD EPYC).", "Of these, the runs added for the analysis of the shells (methods run: r²SCAN) used 11 vCPU-minutes.", "Of these, the runs added for the analysis of the Fermi level (methods run: r²SCAN) used 11 vCPU-minutes.", "A calculation may also rest on runs that weren't added for it."]}}